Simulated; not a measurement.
{"formula": "Sc3Co2NiSn3", "space_group": "P-62m", "property": "plasma frequency and Fermi velocity", "method": {"name": "r²SCAN", "program": "The DFT code and BoltzTraP2 26.3.1", "known_error": "In our tests on 28 metals, its plasma frequencies missed the measured ones by 13% in the median and were mostly too high, most of all in the magnets Fe and FeSn, at 1.7 and 2.6 times the measured."}, "notes": ["BoltzTraP2 interpolated the bands from 150 irreducible k-points. The sums over the Fermi surface are at 300 K, without spin–orbit coupling. The plasma frequency is Drude's, unscreened. All electrons are taken to have one mean free path λ, which isn't calculated. Correlations that make electrons heavier are left out.", "These are the figures of the magnetic order that is given, and can change much with that order.", "The remaining notes are on the crystal's structure and ground state.", "r²SCAN puts the magnetic metals Cr, Fe and Co too low in energy beside many of their compounds, so one that has been made can seem unstable, most of all where that element is among its competing phases.", "r²SCAN can give a metal moments that are too large, or that the real one lacks, and can choose the wrong order."], "values": {"plasma_frequency_eV": 2.35, "rms_fermi_velocity_1e5_m_per_s": 2.76, "resistivity_times_mean_free_path_1e-16_ohm_m2": 27.2, "lowest_plasma_frequency_eV": 1.78, "highest_plasma_frequency_eV": 3.2, "resistivity_times_mean_free_path_along_best_axis_1e-16_ohm_m2": 16.0, "resistivity_times_mean_free_path_along_worst_axis_1e-16_ohm_m2": 41.8}, "structure": {"cell": {"a": 7.298, "c": 3.414}, "sites": [["Sc", "3f", 0.3949, 0, 0], ["Co", "2d", "1/3", "2/3", 0.5], ["Ni", "1a", 0, 0, 0], ["Sn", "3g", 0.727, 0, 0.5]], "relaxed_in": "r²SCAN", "starting_structure": "a calculated one from the Open Quantum Materials Database"}, "ground_state": {"method": "r²SCAN", "program": "dft", "energy_above_hull_meV_per_atom": 20, "magnetic_order": "antiferromagnetic"}, "notes_on_the_results": {"notes": ["The plasma frequency is 1.78 eV in the ab plane and 3.20 along c, with a root mean square of 2.35. On their own k-mesh, these sums have 0.49 states per eV and atom at the Fermi level.", "The resistivity times λ is 41.8 × 10⁻¹⁶ Ω m² in the ab plane and 16.0 along c, with a harmonic mean of 27.2."]}, "run_times": {"this_property": ["r²SCAN single point with band energies, 3 runs (9 atoms, 735 k-points, spin-polarised): from 24 s (bands at 72 k-points) to 46 s (bands at 320 k-points) on 16 vCPUs (AMD EPYC), summing to 99 s.", "BoltzTraP2, band interpolation and Boltzmann transport, 2 runs (9 atoms, 8 bands): 5 s (72 irreducible k-points) and 5 s (150 irreducible k-points) on 4 vCPUs (AMD EPYC).", "Together these used 27 vCPU-minutes."]}}